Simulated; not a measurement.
{"formula": "CuCrTiS4", "space_group": "Pnma", "property": "relaxed structure and formation energy", "method": {"name": "r²SCAN", "program": "dft", "known_error": "On compounds other than oxides and halides in our tests, it missed measured formation enthalpies by 0.06 eV per atom and volumes by 1.6% on average. Its competing phases and elements may have used any of our builds. Put on one zero, their energies agreed within 0.13 meV per atom in nine of ten, but about one magnetic run in fifty ended in another state."}, "notes": ["A learned potential took the relaxation's first steps, and DFT finished it. No distortion of lower symmetry was looked for, except any that an order of spins or orbitals brings, so the crystal may be unstable against one.", "The hull is built from a list of measured and predicted phases of these elements, in the same method. Most of those were relaxed by a learned potential and then loosely by DFT, which in a few left the potential's cell as it was.", "In our tests the cohesive energies of 22 transition metals missed by 0.4 eV per atom on average, and a compound carries its elements' errors in proportion.", "A label such as S1 counts that element's sites, in the structure's order.", "The formation energy is relative to fcc Cu, antiferromagnetic bcc Cr, ω-Ti (lower in r²SCAN than its usual form) and orthorhombic S₈.", "Its gap is called direct or indirect in the zone of the magnetic cell, which is twice as large as the crystal's primitive cell and folds its bands.", "r²SCAN can choose the wrong magnetic order, or give one to a crystal that really has none."], "caution": "Some of these results are doubtful; see the notes after them.", "structure": {"cell": {"a": 11.894, "b": 7.087, "c": 5.753}, "sites": [["Cu", "4c", 0.0951, 0.25, 0.4066], ["Cr", "4a", 0, 0, 0], ["Ti", "4c", 0.2489, 0.25, 0.0376], ["S", "4c", 0.0852, 0.25, 0.7892], ["S", "4c", 0.4179, 0.25, 0.2631], ["S", "8d", 0.168, 0.5081, 0.2426]], "relaxed_in": "r²SCAN", "before_relaxation": {"source": "a calculated one from the Materials Project", "space_group": "Pnma", "cell": {"a": 11.881, "b": 7.036, "c": 5.731}, "sites": [["Cu", "4c", 0.0958, 0.25, 0.3958], ["Cr", "4a", 0, 0, 0], ["Ti", "4c", 0.2505, 0.25, 0.0264], ["S", "4c", 0.0838, 0.25, 0.7835], ["S", "4c", 0.4167, 0.25, 0.2649], ["S", "8d", 0.1696, 0.5131, 0.2347]]}}, "values": {"formation_energy_eV_per_atom": -1.092, "energy_above_hull_meV_per_atom": 59, "cohesive_energy_eV_per_atom": 4.5, "band_gap_eV": 0.49, "gap_is_direct": true, "least_direct_gap_eV": 0.49, "density_g_per_cm3": 4.0, "volume_Å3_per_atom": 17.32, "magnetic_order": "antiferromagnetic", "kind_of_order_is_decided_in_this_method": true, "net_moment_μB_per_formula_unit": 0.0, "dimensions_of_bonding": 3, "is_polar": false, "nearest_neighbours_Å": {"Cu–S": 2.2, "Cr–S": 2.37, "Ti–S": 2.38}, "neighbours": {"Cu": "4 S (1 at 2.20, 2 at 2.23 and 1 at 2.32 Å) and 1 Ti at 2.80 Å [CuS₄ tetrahedron, angles 100 to 116°]", "Cr": "6 S (2 at 2.37 and 4 at 2.44 Å) [CrS₆ octahedron, angles 85 to 95°]", "Ti": "6 S at 2.38 to 2.61 Å and 1 Cu at 2.80 Å [TiS₆ octahedron, angles 82 to 100°]", "S1": "1 Cu at 2.20 Å, 2 Cr at 2.37 Å and 1 Ti at 2.42 Å", "S2": "1 Cu at 2.32 Å, 1 Ti at 2.39 Å and 2 Cr at 2.44 Å", "S3": "1 Cu at 2.23 Å, 2 Ti at 2.38 and 2.61 Å and 1 Cr at 2.44 Å"}, "shortest_distances_of_other_pairs_Å": {"Cu–Cr": 3.14, "Cr–Ti": 3.46, "Cr–Cr": 3.54}, "lowest_mixture_of_other_formulas": [{"formula": "Cu2CrTi3S8", "space_group": "R-3m", "share_of_atoms": 0.5, "formation_energy_eV_per_atom": -1.253, "structure_is_by_analogy": true}, {"formula": "Cu2Cr3TiS8", "space_group": "R-3m", "share_of_atoms": 0.5, "formation_energy_eV_per_atom": -1.019, "structure_is_by_analogy": true}], "energy_above_that_mixture_meV_per_atom": 44}, "measured": ["Measured on CuCrTiS4 (spinel, Fd-3m): density 3.93 g/cm³ (X-ray density)."], "notes_on_the_results": {"notes": ["Through its 4 S, Cu shares edges with 2 Cr and 1 Ti, and corners with 2 Cr and 4 Ti. Through its 6 S, Cr shares edges with 2 Cu, 2 Cr and 2 Ti, and corners with 2 Cu and 4 Ti. Through its 6 S, Ti shares edges with 1 Cu and 2 Cr, and corners with 4 Cu, 4 Cr and 4 Ti (Ti–S–Ti 132°).", "The crystal lies 59 meV per atom above another structure of this formula, one from the Materials Project in space group Imma. That structure has a formation energy of −1.151 eV per atom and 17.5 Å³ per atom, and is listed with 14 atoms in its primitive cell. On its own mesh of k-points, that structure's gap is zero in r²SCAN (a full calculation may find another magnetic order, and a gap that differs by about 1 eV).", "Without a U, the gap in r²SCAN of a compound with moments on an open d shell can be several times too narrow."]}, "run_times": {"relaxation_and_ground_state": ["The learned potential PET-OMat, first guess at the structure, which DFT may not use (28 atoms): 10 s on 4 vCPUs (AMD EPYC).", "r²SCAN single point, 2 runs (28 atoms): 20 s (36 k-points, light settings) and 32 s (24 k-points, spin-polarised) on 4 vCPUs (Intel Xeon).", "r²SCAN single point, 21 runs (spin-polarised): from 7 s (28 atoms, 36 k-points, light settings) to 75 s (56 atoms, 48 k-points) on 16 vCPUs, summing to 9.1 min.", "r²SCAN relaxation (28 atoms, 48 k-points, spin-polarised, 6 steps): 62 s on 16 vCPUs (Intel Xeon).", "r²SCAN single point with band energies, 2 runs (56 atoms, 48 k-points, spin-polarised): 69 s (bands at 10 k-points) and 1.8 min (bands at 35 k-points) on 16 vCPUs.", "Together these used 3.5 vCPU-hours."]}}